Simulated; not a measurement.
{"formula": "Th2S3", "space_group": "Pnma", "property": "relaxed structure and ground state", "method": {"name": "PBE0", "program": "dft", "in_general": "The crystal is relaxed with density functional theory in a plane-wave PAW code, using PBE0, a hybrid functional with a quarter of exact exchange, with spin. DFT starts from a learned potential's guess (PET-MAD or PET-OMat) where that lies near the starting structure, and from the starting structure too where the guess goes far. A few collinear magnetic orders are tried wherever a moment survives, and the relaxation keeps the starting symmetry unless such an order lowers it. All this is at 0 K, for perfectly ordered crystals, without zero-point energy, spin–orbit coupling, a Hubbard U or long-range dispersion forces. Here r²SCAN relaxes each crystal first and searches its magnetic orders. PBE0 then relaxes it again on a coarser k-mesh, and its energy is corrected to the usual mesh by the change that r²SCAN shows between the two. In HSE06, where we tested it, that leaves an error of about 2 meV per atom in an insulator, and up to 20 in a metal. Where both functionals give a crystal no moments and a gap of over 0.15 eV, and r²SCAN shows that the coarser mesh displaces its structure, that is corrected in the same way."}, "notes": ["Thorium has no stable isotope, so this crystal is radioactive."], "caution": "Some of these results are doubtful; see the notes after them.", "structure": {"cell": {"a": 10.807, "b": 3.92, "c": 10.963}, "sites": [["Th", "4c", 0.0224, 0.25, 0.184], ["Th", "4c", 0.198, 0.25, 0.5165], ["S", "4c", 0.1243, 0.25, 0.9447], ["S", "4c", 0.2849, 0.25, 0.2016], ["S", "4c", 0.4453, 0.25, 0.8775]], "relaxed_in": "PBE0", "starting_structure": "a calculated one from the Materials Project", "before_relaxation": {"space_group": "Pnma", "cell": {"a": 10.877, "b": 3.933, "c": 10.972}, "sites": [["Th", "4c", 0.0184, 0.25, 0.1841], ["Th", "4c", 0.1953, 0.25, 0.5145], ["S", "4c", 0.1241, 0.25, 0.9446], ["S", "4c", 0.2811, 0.25, 0.2023], ["S", "4c", 0.4469, 0.25, 0.8764]]}}, "values": {"volume_Å3_per_atom": 23.22, "density_g_per_cm3": 8.01, "formation_energy_eV_per_atom": -2.2, "band_gap_eV": 0.24, "least_direct_gap_eV": 0.51, "magnetic_order": "none"}, "notes_on_the_results": {"notes": ["Relaxed Th₂S₃: space group Pnma, 20 atoms in the primitive cell, 23.22 Å³ per atom, 8.01 g/cm³", "Neighbours: Th1 has 7 S at 2.84 to 2.91 Å and 2 Th at 3.92 Å. Th2 has 8 S (7 at 2.83 to 2.97 and 1 at 3.58 Å). S1 has 5 Th (1 at 2.84, 2 at 2.85 and 2 at 2.89 Å). S2 has 5 Th (4 at 2.83 to 2.86 and 1 at 3.58 Å). S3 has 5 Th (2 at 2.91, 2 at 2.93 and 1 at 2.97 Å).", "Formation energy: −2.200 eV per atom, from fcc Th (space group Fm-3m) and orthorhombic S₈ (space group Fddd).", "Magnetism: no moments. r²SCAN gives moments, which didn't survive in PBE0. Weak ones can be lost as a run starts, so that isn't certain.", "r²SCAN had relaxed the crystal to 23.48 Å³ per atom.", "Band gap (PBE0): 0.24 eV, indirect, from a point near k = (0, 0.33, 0.4) to a point near k = (0, 0.21, 0). At their nearest, the two edges' k-points lie 0.30 Å⁻¹ apart. The least direct gap is 0.51 eV, at a point near k = (0.14, 0.26, 0.03). Here k is in the reciprocal axes of the conventional cell. On this structure r²SCAN has no gap. PBE0 is meant for wide gaps. In our tests, those that it put under 5 eV were 0.5 eV too wide on average, though ZnO's and AgCl's were a little too narrow."], "on_the_method": {"caveats": ["Here k is in the reciprocal axes of the conventional cell. On this structure r²SCAN has no gap. PBE0 is meant for wide gaps. In our tests, those that it put under 5 eV were 0.5 eV too wide on average, though ZnO's and AgCl's were a little too narrow."]}}, "run_times": {"this_calculation": ["r²SCAN single point, 3 runs (20 atoms): from 19 s (32 k-points) to 43 s (84 k-points, light settings) on 4 vCPUs, summing to 1.8 min.", "r²SCAN single point, 11 runs (20 atoms): from 14 s (216 k-points) to 79 s (84 k-points, spin-polarised, light settings) on 16 vCPUs, summing to 6.6 min.", "r²SCAN relaxation, 2 runs (20 atoms, 90 k-points, 6 steps): 19 s and 45 s (spin-polarised) on 16 vCPUs (AMD EPYC).", "r²SCAN single point (20 atoms, 84 k-points, spin-polarised, light settings): 2.4 min on 16 vCPUs (Intel Xeon).", "PBE0 single point, 3 runs (20 atoms, 32 k-points): from 2.4 min to 8.1 min (spin-polarised) on 32 vCPUs (AMD EPYC), summing to 18 min.", "PBE0 relaxation (20 atoms, 32 k-points, 7 steps): 2.2 min on 32 vCPUs (AMD EPYC).", "r²SCAN single point with band energies (20 atoms, 96 k-points, bands at 120 k-points): 33 s on 16 vCPUs (AMD EPYC).", "PBE0 single point (20 atoms, 32 k-points): 38 s on 32 vCPUs (AMD EPYC).", "PBE0 single point with band energies, 4 runs (20 atoms, 32 k-points): from 62 s (bands at 6 k-points) to 98 s (bands at 10 k-points) on 32 vCPUs (AMD EPYC), summing to 5.4 min.", "Together these used 17 vCPU-hours."]}}